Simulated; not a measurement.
{"formula": "Ca2Ni3SnGe", "space_group": "Pmma", "property": "electric field gradients and quadrupole couplings", "method": {"name": "r²SCAN", "program": "our DFT code", "known_error": "In our tests on 74 crystals, 83 quadrupole couplings of various elements lay typically 10% from the measured ones, and within 25% four times in five, though small ones can be far off."}, "notes": ["The gradients are for atoms at rest. Vzz is the tensor's principal value of largest size. A coupling is the size of eQVzz/h, for the isotope's tabulated quadrupole moment Q (Stone, IAEA, INDC(NDS)-0833, 2021). A site's number counts its element's sites in the structure's order.", "Spin–orbit coupling is left out, which can move the gradients at and beside Sn. In our tests it moved some heavy elements' by next to nothing, and Bi's in Bi₂Se₃ by over half."], "caution": "Some of these results are doubtful; see the notes after them.", "values": {"sites": {"Ca1": {"Vzz_1e21_V_per_m2": 3.45, "asymmetry": 0.86, "Vzz_axis": "at 88° to its shortest bond (to Ni)", "isotope": "43Ca", "quadrupole_coupling_size_MHz": 3.41, "highest_NQR_line_MHz": 0.672}, "Ca2": {"Vzz_1e21_V_per_m2": 3.37, "asymmetry": 0.19, "Vzz_axis": "along b", "isotope": "43Ca", "quadrupole_coupling_size_MHz": 3.32, "highest_NQR_line_MHz": 0.709}, "Ni1": {"Vzz_1e21_V_per_m2": -1.46, "asymmetry": 0.98, "isotope": "61Ni", "quadrupole_coupling_size_MHz": 5.71, "highest_NQR_line_MHz": 3.28}, "Ni2": {"Vzz_1e21_V_per_m2": 1.82, "asymmetry": 0.49, "isotope": "61Ni", "quadrupole_coupling_size_MHz": 7.11, "highest_NQR_line_MHz": 3.7}, "Sn": {"Vzz_1e21_V_per_m2": 17.3, "asymmetry": 0.97}, "Ge": {"Vzz_1e21_V_per_m2": 7.26, "asymmetry": 0.9, "isotope": "73Ge", "quadrupole_coupling_size_MHz": 34.4, "highest_NQR_line_MHz": 5.34}}}, "structure": {"cell": {"a": 8.977, "b": 4.19, "c": 7.122}, "sites": [["Ca", "2a", 0, 0, 0], ["Ca", "2f", 0.25, 0.5, 0.3309], ["Ni", "2e", 0.25, 0, 0.7069], ["Ni", "4j", 0.0835, 0.5, 0.6616], ["Sn", "2c", 0, 0, 0.5], ["Ge", "2f", 0.25, 0.5, 0.9066]], "relaxed_in": "r²SCAN", "starting_structure": "a calculated one, made by putting other elements into a structure from the Materials Project or the Crystallography Open Database and relaxing it with the learned potential PET-OMat"}, "ground_state": {"method": "r²SCAN", "program": "our DFT code", "energy_above_hull_meV_per_atom": 26, "magnetic_order": "none"}, "notes_on_the_results": {"notes": ["The gradient at Ni1 and Ni2 is less sure than the known error says. In our repeats of gradients over 0.3 × 10²¹ V/m² that passed our other checks, our DFT code's and VASP's sizes differed by over a quarter at 17 of 48 sites of Ni and 12 of 44 of Ir, against 4% of all others.", "At Ni1, Ni2, Sn and Ge, a coarser mesh of k-points may change the gradient by up to a quarter, or by 0.04 × 10²¹ V/m² where it is small.", "Where the asymmetry is near 1, Vzz's sign and axis say little."]}, "run_times": {"this_property": ["Our DFT code, r²SCAN single point with electric field gradients, 2 runs (14 atoms): 18 s (320 k-points) and 27 s (756 k-points) on 16 vCPUs (AMD EPYC)."]}}